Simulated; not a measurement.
{"formula": "Fe", "space_group": "P6_3/mmc", "property": "surface energy and work function", "of": {"face": "(1 0 -1 0)", "termination": "Fe, with Fe at 0.73 Å beneath it as cut"}, "method": {"name": "r²SCAN on a slab", "program": "dft"}, "notes": ["The cut breaks 54.0 Fe–Fe (2.53 to 2.64 Å) bonds per nm², for the two new faces together.", "The slab is bare and stoichiometric. A learned potential (PET-OMat) chose its cut and starting positions, from which r²SCAN relaxed it.", "The remaining notes are on the crystal's structure and ground state.", "r²SCAN can give a metal moments that are too large, or that the real one lacks, and can choose the wrong order."], "caution": "Some of these results are doubtful; see the notes after them.", "structure": {"cell": {"a": 2.531, "c": 4.39}, "sites": [["Fe", "2c", "1/3", "2/3", 0.25]], "relaxed_in": "r²SCAN", "starting_structure": "a calculated one from the Materials Project", "slab": {"atoms": 14, "thickness_A": 15.3, "surface_cell": {"a": 2.53, "b": 4.39, "gamma": 90.0}}}, "values": {"surface_energy_J_per_m2": null, "work_function_eV": null}, "ground_state": {"method": "r²SCAN", "program": "dft", "energy_above_hull_meV_per_atom": 168, "magnetic_order": "ferromagnetic"}, "notes_on_the_results": {"notes": ["More than 3.5 Å below the face, neighbouring atoms move 0.7 Å against each other as the slab relaxes, so it may no longer be a piece of this crystal. So its figures are unreliable, and none is given as a value.", "The remaining notes are on the crystal's structure and ground state.", "Another structure of this formula, a measured one (COD 9006587) in space group Im-3m, lies 168 meV per atom below the crystal."], "on_the_method": {"known_error": "None applies, since it gives no value."}}, "run_times": {"this_property": ["The learned potential PET-OMat, first guess at the structure, which DFT may not use (2 atoms): 7 s on 4 vCPUs (Intel Xeon).", "The learned potential PET-OMat, screening and relaxations of candidate slabs, 3 runs (at most 96 atoms): from 18 s (1 face) to 77 s (12 faces) on 16 vCPUs (AMD EPYC), summing to 2.1 min.", "r²SCAN relaxation in a fixed cell, 3 runs (spin-polarised, cell with vacuum): from 9 s (8 atoms, 225 k-points, 4 steps) to 81 s (14 atoms, 120 k-points, 7 steps) on 16 vCPUs (AMD EPYC), summing to 2.4 min.", "r²SCAN single point, 4 runs (spin-polarised): from 11 s (2 atoms, 7,260 k-points) to 75 s (2 atoms, 8,228 k-points) on 4 vCPUs (AMD EPYC), summing to 2.7 min.", "r²SCAN single point, 2 runs (14 atoms, spin-polarised, cell with vacuum): 52 s (286 k-points) and 80 s (242 k-points) on 16 vCPUs (AMD EPYC).", "Together these used 2.0 vCPU-hours.", "These runs were for 3 cuts of its faces together."]}}